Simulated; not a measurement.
{"title": "B in place of Ga, by its depth in GaP(110)", "sort": "surface segregation", "process": "epitaxy on GaP from the vapour, or its doping, pretreatment or contamination", "equation": "B (deep) + Ga (shallow) → B (shallow) + Ga (deep)", "surface": "GaP(110): unreconstructed, and the face of cleavage rather than the usual one of growth. It is clean.", "series": [{"series": "surface segregation, as the dopant changes (its sublattice: cation sites; crystal: GaP; face: (110); cover: none)", "what_changes": "the dopant", "here": "B"}, {"series": "surface segregation, as the crystal changes (dopant: B; its sublattice: cation sites; face: (110); cover: none)", "what_changes": "the crystal", "here": "GaP"}], "method": {"slab": "The slab has 9 atomic layers, and was built at the bulk's r²SCAN+rVV10 lattice constants. Its lowest layer is held, as is the underside's ending of H. The top's reconstruction and cover were chosen, and weren't tested against others. The dopant was relaxed from the lattice's sites. No other form, such as an interstitial, was searched for. For this record DFT relaxed all but the 24 held atoms of the slab's 120 (Ga₅₃BP₅₄H₁₂), in a periodic cell of 11.53 by 10.87 Å at 90° (1.25 nm²) that is 30 Å high.", "dft": "Plane-wave PAW DFT in our DFT code, with a cutoff of 510 eV (around which the plane waves fade out), a 2×2 mesh of k-points shifted from Γ by 0.5 and 0.5 of a step, Gaussian smearing of 0.02 eV and a dipole correction. Structures were converged on r²SCAN+rVV10's own forces, to 0.03 eV/Å unless a doubt says otherwise, by our optimiser, in which a learned potential only chooses the next point. Each energy is then a single point with a search for lower electronic states, magnetic ones included. The values in HSE06-D3(BJ), rev-vdW-DF2, RPBE and ωB97M-V are such single points on r²SCAN+rVV10's structures, and not those methods' own minima or saddles. RPBE has no dispersion term, so can put a state that dispersion binds, as it does a large adsorbed molecule, far too high.", "search": "Each slab was relaxed by DFT from the built lattice, with no search for rebuilt forms, so a lower form may exist."}, "known_errors": ["This sort of step missed our check against measurements. Against 6 measured segregation enthalpies on Si(001) and Ge(001), r²SCAN+rVV10 was off by 0.29 eV on average (53% of their mean size), and too low in 4. On the same structures the error was 0.30 eV (53%) in HSE06-D3(BJ), 0.26 eV (47%) in rev-vdW-DF2, 0.28 eV (51%) in RPBE. Of 9 differences over 0.3 eV between those cases, r²SCAN+rVV10 had the right sign in 8, and was off by 0.39 eV (72%) on average. The references are all one laboratory's, from growth that may not have reached equilibrium, and no compound was checked.", "On our structures, mostly of non-metals, VASP's single points repeated 133 of r²SCAN+rVV10's barriers to 0.008 eV on average (1% of their mean size), and 159 reaction energies to 0.012 eV (1%). A finer k-mesh moved such values by under 0.01 eV on average (under 1%), and by 0.17 eV at most.", "Segregation energies can depend more on the k-mesh than that average, where the dopant gives a carrier. A dopant can also give its carrier to the surface's own states, and its energy then needn't have levelled off by the deep reference's layer.", "Energies are electronic ones, extrapolated to no smearing, with no zero-point, thermal or entropy terms and no spin–orbit coupling. They hold for this slab and coverage, and the slab's size wasn't varied for this case."], "values": [{"quantity": "segregation energy to the top atomic layer", "definition": "The neutral slab's energy with the B atom there, less that with it in the sixth atomic layer, so it's negative where the shallower site is favoured. There is one B atom to 125 Å² of the face, so neither state is the dilute bulk's.", "eV": {"r²SCAN+rVV10": -0.16, "HSE06-D3(BJ)": -0.14, "rev-vdW-DF2": -0.05, "RPBE": -0.06, "ωB97M-V": -0.09}, "agreement": "The slab's 4 methods with dispersion agree on the sign, and span 0.11 eV, or 69% of r²SCAN+rVV10's value. RPBE, without dispersion, has the same sign as r²SCAN+rVV10."}, {"quantity": "segregation energy to the second atomic layer", "definition": "As for the value before, at this site.", "eV": {"r²SCAN+rVV10": -0.12, "HSE06-D3(BJ)": -0.17, "rev-vdW-DF2": -0.11, "RPBE": -0.09, "ωB97M-V": -0.13}, "agreement": "The slab's 4 methods with dispersion agree on the sign, and span 0.06 eV, or 50% of r²SCAN+rVV10's value. RPBE, without dispersion, has the same sign as r²SCAN+rVV10."}, {"quantity": "segregation energy to the third atomic layer", "definition": "As for the value before, at this site.", "eV": {"r²SCAN+rVV10": -0.05, "HSE06-D3(BJ)": -0.06, "rev-vdW-DF2": -0.06, "RPBE": -0.08, "ωB97M-V": -0.05}, "agreement": "The slab's 4 methods with dispersion agree on the sign, and span 0.01 eV. RPBE, without dispersion, has the same sign as r²SCAN+rVV10."}, {"quantity": "segregation energy to the fourth atomic layer", "definition": "As for the value before, at this site.", "eV": {"r²SCAN+rVV10": -0.03, "HSE06-D3(BJ)": -0.03, "rev-vdW-DF2": -0.03, "RPBE": -0.02, "ωB97M-V": -0.03}, "agreement": "The slab's 4 methods with dispersion agree on the sign, and span 0.00 eV."}], "states": {"about": "All of these are r²SCAN+rVV10's, unless a key names another method. An atom's number is its place in the cell, and a bonded neighbour is any atom within about 1.3 times the sum of the covalent radii, which at a saddle can be a mere contact. A slab's gap and edges are those of the whole thin slab at its k-points, surface states and underside included, so they aren't the material's own. Those points omit Γ, so they can overstate even the slab's gap, and serve only to compare states. The dipole is the whole cell's, and is positive where its positive end is on top.", "each": [{"state": "B in the top atomic layer", "formula": "Ga₅₃BP₅₄H₁₂", "forms_relaxed_by_dft": 1, "bonded_neighbours_Å": {"B5": "P17 1.93, P2 1.97, P3 1.97"}, "bader_charges_e": {"B5": 0.43}, "gap_eV": {"r²SCAN+rVV10": 1.58, "HSE06-D3(BJ)": 2.04}, "band_edges_from_the_vacuum_eV": {"r²SCAN+rVV10": {"highest_filled": -5.74, "lowest_empty": -4.17}, "HSE06-D3(BJ)": {"highest_filled": -5.97, "lowest_empty": -3.94}}, "dipole_e_Å": -0.3, "positions_Å": "P2 4.17 1.41 22.64; P3 7.37 1.41 22.64; B5 5.77 2.35 22.00; P17 5.77 3.89 20.83"}, {"state": "B in the second atomic layer", "formula": "Ga₅₃BP₅₄H₁₂", "forms_relaxed_by_dft": 1, "bonded_neighbours_Å": {"B14": "P2 2.02, P26 2.05, P23 2.06, P22 2.06"}, "bader_charges_e": {"B14": 0.56}, "gap_eV": {"r²SCAN+rVV10": 1.77, "HSE06-D3(BJ)": 2.22}, "band_edges_from_the_vacuum_eV": {"r²SCAN+rVV10": {"highest_filled": -5.67, "lowest_empty": -3.91}, "HSE06-D3(BJ)": {"highest_filled": -5.9, "lowest_empty": -3.67}}, "dipole_e_Å": -0.24, "positions_Å": "P2 3.84 0.86 22.37; B14 3.84 -0.09 20.60; P22 2.14 -1.25 20.61; P23 5.55 -1.25 20.61; P26 3.84 1.13 18.96"}, {"state": "B in the third atomic layer", "formula": "Ga₅₃BP₅₄H₁₂", "forms_relaxed_by_dft": 1, "bonded_neighbours_Å": {"B29": "P41 2.04, P17 2.05, P26 2.08, P27 2.08"}, "bader_charges_e": {"B29": 0.55}, "gap_eV": {"r²SCAN+rVV10": 1.73, "HSE06-D3(BJ)": 2.18}, "band_edges_from_the_vacuum_eV": {"r²SCAN+rVV10": {"highest_filled": -5.72, "lowest_empty": -3.99}, "HSE06-D3(BJ)": {"highest_filled": -5.94, "lowest_empty": -3.76}}, "dipole_e_Å": -0.27, "positions_Å": "P17 5.77 3.86 20.38; P26 4.07 1.46 18.77; P27 7.46 1.46 18.77; B29 5.77 2.66 18.72; P41 5.77 3.85 17.06"}, {"state": "B in the fourth atomic layer", "formula": "Ga₅₃BP₅₄H₁₂", "forms_relaxed_by_dft": 1, "bonded_neighbours_Å": {"B38": "P26 2.06, P50 2.06, P46 2.07, P47 2.07"}, "bader_charges_e": {"B38": 0.56}, "gap_eV": {"r²SCAN+rVV10": 1.74, "HSE06-D3(BJ)": 2.19}, "band_edges_from_the_vacuum_eV": {"r²SCAN+rVV10": {"highest_filled": -5.7, "lowest_empty": -3.96}, "HSE06-D3(BJ)": {"highest_filled": -5.92, "lowest_empty": -3.73}}, "dipole_e_Å": -0.26, "positions_Å": "P26 3.84 1.11 18.53; B38 3.84 -0.06 16.84; P46 2.15 -1.25 16.84; P47 5.54 -1.25 16.84; P50 3.84 1.13 15.16"}, {"state": "B in the sixth atomic layer", "formula": "Ga₅₃BP₅₄H₁₂", "forms_relaxed_by_dft": 1, "bonded_neighbours_Å": {"B62": "P50 2.06, P74 2.07, P71 2.07, P70 2.07"}, "bader_charges_e": {"B62": 0.55}, "gap_eV": {"r²SCAN+rVV10": 1.75, "HSE06-D3(BJ)": 2.2}, "band_edges_from_the_vacuum_eV": {"r²SCAN+rVV10": {"highest_filled": -5.7, "lowest_empty": -3.96}, "HSE06-D3(BJ)": {"highest_filled": -5.93, "lowest_empty": -3.73}}, "dipole_e_Å": -0.26, "positions_Å": "P50 3.84 1.13 14.67; B62 3.84 -0.06 12.99; P70 2.15 -1.25 13.00; P71 5.54 -1.25 13.00; P74 3.84 1.13 11.30"}]}, "run_times": ["r²SCAN+rVV10 relaxation in our DFT code, with the learned potential PET-MAD choosing the steps, 5 runs (120 atoms): 79 to 321 s each on 16 vCPUs (AMD EPYC, Intel Xeon).", "r²SCAN+rVV10 single point in our DFT code, with a search for lower electronic states, 5 runs (120 atoms): 128 to 297 s each on 16 vCPUs (AMD EPYC, AMD EPYC 9755, Intel Xeon).", "rev-vdW-DF2 single point in our DFT code, with a search for lower electronic states, 5 runs (120 atoms): 115 to 270 s each on 16 vCPUs (AMD EPYC 9755, Intel Xeon, Intel Xeon Platinum 8488C).", "RPBE single point in our DFT code, with a search for lower electronic states, 5 runs (120 atoms): 79 to 159 s each on 16 vCPUs (AMD EPYC, AMD EPYC 9755, Intel Xeon 6975P-C).", "HSE06-D3(BJ) single point in our DFT code, with a search for lower electronic states, 5 runs (120 atoms): 725 to 1,414 s each on 16 vCPUs (AMD EPYC).", "a run of our DFT code that needed more memory, 5 runs (120 atoms): 1,175 to 3,238 s each on 16 vCPUs (AMD EPYC, AMD EPYC 9755, Intel Xeon).", "ωB97M-V single point in our DFT code, with a search for lower electronic states, 5 runs (120 atoms): 64 to 68 s each on one H100."]}